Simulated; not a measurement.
{"formula": "NaBrO3", "space_group": "P2_13", "property": "lattice thermal conductivity", "of": {"temperature_K": 300}, "method": {"name": "the phonons' Boltzmann equation with three-phonon, four-phonon and isotope scattering, and wave-like tunnelling between branches, on forces from r²SCAN", "program": "The DFT code, phono3py 4.13 and FourPhonon 1.3, with our own scripts for the force constants", "known_error": "In our test of r²SCAN near 300 K on 7 crystals with such strongly damped phonons, it was typically a factor of 1.4 from the measured value, and mostly too low."}, "notes": ["The conductivity is a mean over directions, for the perfect lattice as it is at 0 K, whether or not that survives to this temperature.", "The force constants were fitted to the forces in 70 randomly displaced supercells, with Born charges found by perturbation theory with r²SCAN.", "The strongest bonds set the cubic forces' share, which says little of a loosely held atom.", "The carriers' medians are weighted by the heat that each mode carries, and that of the free path needn't be the product of the other two. These medians follow whichever modes still carry the heat, so more scattering can raise them.", "Branches are counted from the lowest at each wavevector.", "The phonons' mesh has 343 wavevectors, and a listed mode's share of the heat is that of all its equivalent wavevectors together. The modes nearest Γ also stand for the longer waves that the mesh misses, so their shares, and those of the lowest frequencies, depend on the mesh.", "Tunnelling between branches is in the conductivity, and is left out of the shares of the heat and of the medians.", "Wavevectors q are in the reciprocal axes of the conventional cell.", "The remaining notes are on the crystal's structure and ground state.", "The gap in r²SCAN is typically 20 to 30% too narrow, by our tests."], "caution": "Some of these results are doubtful; see the notes after them.", "values": {"conductivity_W_per_m_K": 1.2, "isotopically_pure_conductivity_W_per_m_K": 1.2, "conductivity_in_100_nm_grains_W_per_m_K": 1.1, "frequency_below_which_heat_is_carried_in_100_nm_grains_cm-1": {"50%": 47, "90%": 94}, "percent_of_heat_by_the_lowest_three_branches_in_100_nm_grains": 79, "lattice_thermal_diffusivity_mm2_per_s": 0.56, "isochoric_heat_capacity_MJ_per_m3_K": 2.21, "heat_carriers": {"median_free_path_nm": 11, "median_speed_km_per_s": 2.1, "median_lifetime_ps": 4.9, "percent_of_heat_capacity_that_carries_half_the_heat": 0.83}, "frequency_below_which_heat_is_carried_cm-1": {"50%": 40, "90%": 87}, "percent_of_heat_by_frequency_cm-1": {"0 to 20": 14, "20 to 40": 30, "40 to 60": 31, "60 to 80": 14, "80 to 100": 4, "100 to 120": 3, "over 120": 5}, "percent_of_heat_by_branch": {"1": 37, "2": 22, "3": 23, "4": 3, "5": 3, "6": 1, "7 to 60": 11}, "modes_that_carry_the_most_heat": [{"branch": 1, "at": "q = (1/7, 0, 0)", "equivalent_wavevectors": 6, "frequency_cm-1": 15, "speed_km_per_s": 2.2, "lifetime_ps": 39, "percent_of_heat": 8.9}, {"branch": 3, "at": "q = (1/7, 1/7, 0)", "equivalent_wavevectors": 12, "frequency_cm-1": 40, "speed_km_per_s": 3.8, "lifetime_ps": 6.3, "percent_of_heat": 7.2}, {"branch": 1, "at": "q = (1/7, 1/7, 0)", "equivalent_wavevectors": 12, "frequency_cm-1": 23, "speed_km_per_s": 2.2, "lifetime_ps": 15, "percent_of_heat": 6.2}, {"branch": 3, "at": "q = (1/7, 0, 0)", "equivalent_wavevectors": 6, "frequency_cm-1": 30, "speed_km_per_s": 4.1, "lifetime_ps": 6.3, "percent_of_heat": 5.0}, {"branch": 2, "at": "q = (1/7, 0, 0)", "equivalent_wavevectors": 6, "frequency_cm-1": 16, "speed_km_per_s": 2.1, "lifetime_ps": 22, "percent_of_heat": 4.7}, {"branch": 3, "at": "q = (1/7, 1/7, 1/7)", "equivalent_wavevectors": 8, "frequency_cm-1": 49, "speed_km_per_s": 3.6, "lifetime_ps": 6.4, "percent_of_heat": 4.0}, {"branch": 1, "at": "q = (2/7, 1/7, 1/7)", "equivalent_wavevectors": 24, "frequency_cm-1": 39, "speed_km_per_s": 2.1, "lifetime_ps": 4.9, "percent_of_heat": 2.6}, {"branch": 1, "at": "q = (2/7, 0, 1/7)", "equivalent_wavevectors": 12, "frequency_cm-1": 35, "speed_km_per_s": 2.0, "lifetime_ps": 10.0, "percent_of_heat": 2.6}], "heat_capacity_weighted_anharmonic_linewidth_percent_of_frequency": 5.2, "that_linewidth_without_four_phonon_scattering_percent": 3.1, "cubic_forces_at_classical_thermal_displacements_percent_of_harmonic": 18, "four_phonon_percent_of_heat_carrying_phonons_scattering": 13, "tunnelling_percent_of_conductivity": 22}, "structure": {"cell": {"a": 6.671}, "sites": [["Na", "4a", 0.0774, 0.0774, 0.0774], ["Br", "4a", 0.4039, 0.4039, 0.4039], ["O", "12b", 0.0058, 0.2147, 0.4017]], "relaxed_in": "r²SCAN", "starting_structure": "a measured one from the Crystallography Open Database"}, "ground_state": {"method": "r²SCAN", "program": "dft", "energy_above_hull_meV_per_atom": 127, "magnetic_order": "none"}, "notes_on_the_results": {"notes": ["The conductivity would be 16% higher without four-phonon scattering, and unchanged in the relaxation-time approximation.", "Our own correction for the longest sound waves, which phono3py's mesh samples poorly, gives 12% of the conductivity.", "The grains' walls are taken to scatter every phonon. The conductivity in grains includes 0.27 W/(m K) of tunnelling, which was calculated again with the walls' scattering added to the modes' widths.", "Tunnelling isn't calculated again for the mean values without four-phonon scattering and with one isotope of each element, but is held at 0.27 W/(m K).", "By the fitted force constants, the lowest optical mode at Γ is 69 cm⁻¹, with 48% of its kinetic energy on Br, 38% on O and 15% on Na; and the lowest mode of the waves that double the cell, at X, is 50 cm⁻¹, moving the atoms mostly across the wavevector, with 51% of its kinetic energy on Br, 35% on O and 14% on Na. A mode can be low because its atoms are heavy, so these shares needn't show which atom is held most loosely.", "At 300 K its phonons are strongly damped. Heat then also shifts their frequencies, which is left out, and can change the value by a third or more.", "A separate calculation of its harmonic spectrum, by frozen waves, found no imaginary mode at its own wavevectors."]}, "run_times": {"this_property": ["Drawing of randomly displaced supercells: 2 s on 4 vCPUs (AMD EPYC).", "r²SCAN single point, 68 runs: from 8 s (80 atoms, 4 k-points) to 29 s (100 atoms, 2×2×2 k-mesh) on 16 vCPUs (AMD EPYC), summing to 14 min.", "r²SCAN single point, 6 runs (60 atoms, 4 k-points): 16 to 20 s each on 4 vCPUs (AMD EPYC), summing to 1.8 min.", "r²SCAN DFPT permittivity and Born charges with their ground state (20 atoms, 32 k-points, further k-points of its own for the field's response): 11 s on 16 vCPUs (AMD EPYC).", "phono3py and FourPhonon, phonon Boltzmann transport with three-phonon scattering and randomly sampled four-phonon processes, after a fit of force constants to given forces (20 atoms, 343 three-phonon q-points): 2.5 min on 16 vCPUs (Intel Xeon).", "Together these used 4.5 vCPU-hours."]}}